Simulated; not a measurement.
{"formula": "Fe2PaO4", "space_group": "C2/m", "property": "magnetic ground state among collinear orders", "method": {"name": "r²SCAN+U (U = 2.5 eV on Fe)", "program": "dft", "known_error": "On oxides and halides with a U in our tests, it told rightly whether a magnet has a net moment or is an antiferromagnet in 158 of 184, missed measured ordered moments by 0.3 μB on average, and gave an order to 10 of 11 that really have none."}, "notes": ["The moments are spins alone, and a site's is that within a sphere whose radius is about 0.4 of its atom's shortest bond.", "A label such as O1 counts that element's sites, in the structure's order.", "The values with spin–orbit coupling rest on a further run, with no atom moved and the spins started along c. All the others leave it out.", "Few compounds of Pa have been made, so a missing competing phase is likelier than usual.", "The ground state's two gaps alone don't show whether spin–orbit coupling has inverted the bands."], "caution": "Some of these results are doubtful; see the notes after them.", "values": {"magnetic_order": "ferromagnetic", "kind_of_order_is_decided_in_this_method": true, "net_moment_μB_per_formula_unit": 7.0, "magnetisation_T": 0.83, "site_moments_μB": {"Fe": 3.14, "Pa": -0.03, "O1": 0.06}, "spin_polarisation_at_fermi_level_percent": -60, "whole_band_gap_of_the_insulating_spin_eV": 2.38, "with_spin_orbit": {"sizes_of_spin_moments_μB": {"Fe": 3.14}, "net_spin_moment_μB_per_formula_unit": 7.01}, "without_it_on_the_same_k_points": {"sizes_of_spin_moments_μB": {"Fe": 3.14}, "net_spin_moment_μB_per_formula_unit": 7.0}, "list_of_orders": [{"order": "parallel spins", "energy_meV_per_magnetic_atom": 0}, {"order": "spins opposed in half of the Fe–Fe pairs at 3.13 Å and half at 4.66 Å", "energy_meV_per_magnetic_atom": 1.1}, {"order": "spins opposed in all of the Fe–Fe pairs at 3.13 Å and all at 4.66 Å", "energy_meV_per_magnetic_atom": 2.4}, {"order": "spins opposed in none of the Fe–Fe pairs at 3.13 Å and all at 4.66 Å", "energy_meV_per_magnetic_atom": 7.4}]}, "structure": {"cell": {"a": 12.215, "b": 3.554, "c": 4.753, "beta": 108.36}, "sites": [["Fe", "4i", 0.2999, 0, 0.2978], ["Pa", "2a", 0, 0, 0], ["O", "4i", 0.1528, 0, 0.3774], ["O", "4i", 0.4343, 0, 0.176]], "relaxed_in": "r²SCAN+U (U = 2.5 eV on Fe)", "starting_structure": "a calculated one from the Alexandria database"}, "ground_state": {"method": "r²SCAN+U", "program": "dft", "energy_above_hull_meV_per_atom": 178}, "notes_on_the_results": {"notes": ["By their coarse meshes of k-points, the list's energies can be several meV off.", "The polarisation is averaged over about 0.1 eV, and is negative since it favours the minority spin.", "The lowest calculated mixture of competing phases rests on the fitted energy of Fe, with which that metal's compounds are usually off by 0.1 eV for each of its atoms, and seldom by over 0.3. Alloys and other metal-rich compounds of Fe are left out in r²SCAN+U, and one of them might lower the mixture.", "This is the lowest state found from 15 collinear starts. The list's distances and energies, per Fe, are from rougher runs with fewer k-points, on the structure relaxed from parallel spins. With the two compared states relaxed and with the full k-points, the best other state of short period (spins opposed in all of the pairs at 3.13 Å and all at 4.66 Å) lies 1.8 meV per Fe higher. An order that turns over less often, as with two layers up and two down, or unevenly, as with one spin in four, lies closer to parallel spins, at +1.1 meV per Fe with the full k-points, but isn't counted as the best other state. The list leaves out further states, from +8.2 up.", "The electrons with a U may settle in several states, and this is the lowest that a search found in this cell.", "It is a half-metal, with its gap in the majority spin. The polarisation's average reaches an edge of that gap, so the polarisation isn't a half-metal's 100% in the other spin, and the crystal may only be near one. r²SCAN puts the filled 5f levels of protactinium too high and the empty ones too low, which can close a gap, and then makes its magnetic order and spin polarisation unreliable.", "The crystal comes out as a metal with its U, which suits insulators: a U favours moments, and an order of charges or orbitals that would open a gap can be missed."]}}